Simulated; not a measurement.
{"formula": "Ba4HfO6", "space_group": "R-3c", "property": "vacancy", "of": {"defect": "Hf vacancy", "charge": 0}, "method": {"name": "r²SCAN supercell, relaxed in a fixed cell", "program": "dft", "known_error": "In 25 pure metals the vacancy's energy was 0.3 eV from the measured one on average and up to 1.1 eV off, and five vacancies other than O's in compounds with a gap were 0.2 to 1.1 eV too low; no alloy or metallic compound was checked, and of magnetic compounds only two oxides, whose O vacancies were 0.3 and 0.9 eV too high."}, "notes": ["It is in a supercell of 66 atoms that repeats every 10.4 Å.", "In the compound the chemical potential of Hf is at most its element's, and wherever it is lower, the vacancy costs less by as much.", "Only the neutral defect was calculated, though in a crystal with a gap a charged one may cost less.", "The values leave out spin–orbit coupling.", "The remaining notes are on the crystal's structure and ground state.", "The gap in r²SCAN is typically 20 to 30% too narrow, by our tests."], "caution": "Some of these results are doubtful; see the notes after them.", "structure": {"cell": {"a": 10.391, "c": 12.909}, "sites": [["Ba", "6a", 0, 0, 0.25], ["Ba", "18e", 0.3612, 0, 0.25], ["Hf", "6b", 0, 0, 0], ["O", "36f", 0.0229, 0.1762, 0.4043]], "relaxed_in": "r²SCAN", "starting_structure": "a calculated one from the Alexandria database"}, "values": {"formation_energy_with_its_atom_put_in_its_element_eV": 14.12, "element_as": "hcp Hf (space group P6_3/mmc)", "change_of_net_moment_muB": 0.0}, "ground_state": {"method": "r²SCAN", "program": "dft", "energy_above_hull_meV_per_atom": 58, "magnetic_order": "none"}, "notes_on_the_results": {"notes": ["Those differ slightly, which adds to the error of any difference between the runs, and can by itself fail a check.", "With no atom moved, it would take 18.71 eV in a run without spin, and perhaps far less with spin.", "Relaxing moves the nearest atoms: 6 O by between 1.11 Å inwards and 0.49 Å outwards. That counts only the distance from the site, and the whole move is up to 1.79 Å. The distances that shorten by 0.4 Å or more, to under 3.6 Å, are 1 Ba–O from 4.78 to 3.01 Å, 2 O–O from 3.01 to 1.48 Å, 1 O–O from 2.99 to 2.45 Å and 1 O–O from 4.24 to 3.25 Å.", "The crystal's gap in r²SCAN is 3.52 eV, and the vacancy leaves 2.0 empty states in it, about 2.8 eV above the valence band. Further empty levels lie down to about 0.2 eV under the conduction band.", "A learned potential (PET-OMat) gave DFT its first guess. It also pushed the atoms around this vacancy to look for other minima, and the lowest that it reached in that way led DFT to a higher form. Five further starting structures for DFT had a new bond or two between the vacancy's anions, or one anion moved into the empty site. One of the second kind gave the lowest form. Also relaxed: the same site from a pushed guess, 0.01 eV higher (its largest move is O's 1.94 Å and its shortest new contact is O–O at 1.37 Å); the same site from a starting structure with bonded anions, 0.24 eV higher (its largest move is O's 2.96 Å and its shortest new contact is O–O at 1.48 Å); the same site from its first guess, 0.28 eV higher (its largest move is O's 0.50 Å); the same site from a starting structure with bonded anions, 0.83 eV higher."]}, "run_times": {"this_property": ["The learned potential PET-OMat, relaxations of a supercell with a vacancy (65 atoms, 1 defect position): 29 s on 16 vCPUs (AMD EPYC).", "r²SCAN relaxation in a fixed cell, 14 runs (9 k-points): from 17 s (65 atoms, 6 steps) to 4.3 min (65 atoms, spin-polarised, 13 steps) on 16 vCPUs, summing to 27 min.", "r²SCAN single point, 22 runs (65 atoms): from 6 s (9 k-points) to 2.9 min (18 k-points, spin-polarised) on 16 vCPUs, summing to 25 min.", "r²SCAN single point, 2 runs (22 atoms): 13 s (27 k-points) and 21 s (54 k-points) on 4 vCPUs (Intel Xeon).", "r²SCAN single point, 2 runs (65 atoms, 9 k-points, spin-polarised): 7.5 to 26 min each on 16 vCPUs (Intel Xeon).", "Together these used 23 vCPU-hours.", "Its runs, timed or not, include those on the perfect crystal, but not any shared ones behind its element's energy."]}}